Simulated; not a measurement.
{"formula": "MgVAsO6", "space_group": "P-31c", "property": "phonon spectrum", "method": {"name": "harmonic phonons by finite displacements in r²SCAN", "program": "Our DFT code for the forces and phonopy 4.13 for the interpolation, with our own scripts for the force constants and sums", "known_error": "In our tests of r²SCAN, 11 of 136 crystals with a measured structure had an imaginary mode, and in 7 crystals whose lowest mode was at 20i to 73i cm⁻¹, VASP's lay within 9 cm⁻¹ of it."}, "notes": ["The force constants are from frozen waves at 4 distinct wavevectors, on a superlattice that is at least 9 Å across.", "The LO–TO splitting is from Born charges and ε∞ found by perturbation theory in our DFT code with r²SCAN.", "The optical frequencies at Γ are without the shift of the longitudinal modes.", "The zone's boundary is listed only where a wave doubles the cell.", "The dispersion's lines are in the reciprocal axes of the conventional cell, and run from Γ up to the wave that doubles the primitive cell. A point with * is interpolated, which is least sure for the lowest branches, and can make a real mode imaginary. At ζ = 0 the longitudinal modes have their shift for that direction. On a superlattice under 10 Å across, a low mode with * can be off by half or more, as one was in our test of HfVGe.", "A negative frequency is an imaginary one.", "The remaining notes are on the crystal's structure and ground state.", "The gap in r²SCAN is typically 20 to 30% too narrow, by our tests."], "caution": "Some of these results are doubtful; see the notes after them.", "structure": {"cell": {"a": 4.832, "c": 9.005}, "sites": [["Mg", "2b", 0, 0, 0], ["V", "2c", "1/3", "2/3", 0.25], ["As", "2d", "2/3", "1/3", 0.25], ["O", "12i", 0.0072, 0.3657, 0.6378]], "relaxed_in": "r²SCAN", "starting_structure": "a calculated one from the Alexandria database"}, "values": {"has_imaginary_modes": true, "most_imaginary_frequency_cm-1": -85, "most_imaginary_at": "Γ", "highest_frequency_cm-1": 763, "optical_frequencies_at_gamma_cm-1": [-85, 53, 95, 95, 161, 208, 208, 257, 257, 263, 266, 266, 302, 302, 307, 307, 310, 310, 324, 334, 340, 388, 388, 396, 396, 402, 422, 489, 489, 510, 510, 524, 524, 535, 535, 552, 552, 570, 572, 572, 584, 618, 687, 687, 692, 695, 697, 697, 731, 733, 749], "highest_longitudinal_frequency_at_gamma_cm-1": 763, "frequencies_at_zone_boundary_cm-1": {"M": [51, 96, 105, 126, 142, 146, 194, 213, 229, 239, 243, 244, 245, 258, 262, 268, 277, 303, 308, 310, 337, 348, 352, 354, 367, 374, 389, 400, 431, 444, 445, 471, 507, 517, 535, 540, 570, 574, 584, 590, 592, 601, 621, 624, 654, 670, 681, 695, 702, 713, 715, 729, 744, 748], "A": [62, 62, 62, 62, 62, 62, 110, 110, 234, 234, 234, 234, 281, 281, 281, 281, 312, 312, 312, 312, 318, 318, 353, 353, 392, 392, 392, 392, 413, 413, 497, 497, 497, 497, 535, 535, 535, 535, 560, 560, 560, 560, 577, 577, 693, 693, 693, 693, 694, 694, 732, 732, 748, 748], "L": [93, 93, 103, 103, 142, 142, 217, 217, 223, 223, 244, 244, 250, 250, 257, 257, 296, 296, 310, 310, 343, 343, 357, 357, 364, 364, 395, 395, 437, 437, 459, 459, 510, 510, 541, 541, 571, 571, 585, 585, 606, 606, 610, 610, 670, 670, 686, 686, 705, 705, 727, 727, 741, 741]}, "dispersion_cm-1": {"(ζ, 0, 0)": {"ζ = 0": [-85, 0, 0, 0, 53, 95, 95, 161, 208, 227, 257, 258, 263, 266, 267, 302, 302, 307, 310, 310, 324, 334, 340, 388, 388, 395, 396, 402, 422, 424, 489, 510, 510, 516, 524, 535, 535, 552, 552, 570, 572, 572, 584, 618, 687, 687, 692, 695, 695, 697, 731, 733, 749, 763], "ζ = 1/4*": [-33, 34, 72, 90, 110, 143, 154, 161, 226, 234, 238, 240, 255, 259, 275, 280, 288, 299, 310, 310, 341, 346, 356, 373, 379, 390, 396, 399, 437, 453, 455, 475, 509, 515, 531, 545, 559, 561, 571, 575, 588, 594, 599, 606, 679, 685, 689, 695, 696, 700, 726, 733, 736, 759], "ζ = 1/2": [51, 96, 105, 126, 142, 146, 194, 213, 229, 239, 243, 244, 245, 258, 262, 268, 277, 303, 308, 310, 337, 348, 352, 354, 367, 374, 389, 400, 431, 444, 445, 471, 507, 517, 535, 540, 570, 574, 584, 590, 592, 601, 621, 624, 654, 670, 681, 695, 702, 713, 715, 729, 744, 748]}, "(ζ, ζ, 0)": {"ζ = 0": [-85, 0, 0, 0, 53, 95, 95, 161, 208, 227, 257, 258, 263, 266, 267, 302, 302, 307, 310, 310, 324, 334, 340, 388, 388, 395, 396, 402, 422, 424, 489, 510, 510, 516, 524, 535, 535, 552, 552, 570, 572, 572, 584, 618, 687, 687, 692, 695, 695, 697, 731, 733, 749, 763], "ζ = 1/3*": [98, 98, 143, 145, 146, 146, 195, 195, 233, 233, 242, 253, 263, 263, 264, 268, 268, 285, 318, 318, 325, 325, 357, 357, 372, 372, 396, 400, 430, 435, 451, 465, 520, 522, 522, 530, 558, 558, 586, 586, 611, 626, 630, 630, 645, 645, 683, 683, 711, 711, 720, 739, 743, 743], "ζ = 1/2": [51, 96, 105, 126, 142, 146, 194, 213, 229, 239, 243, 244, 245, 258, 262, 268, 277, 303, 308, 310, 337, 348, 352, 354, 367, 374, 389, 400, 431, 444, 445, 471, 507, 517, 535, 540, 570, 574, 584, 590, 592, 601, 621, 624, 654, 670, 681, 695, 702, 713, 715, 729, 744, 748]}, "(0, 0, ζ)": {"ζ = 0": [0, 0, 0, 53, 70, 95, 95, 161, 208, 208, 257, 257, 266, 266, 302, 302, 306, 307, 307, 310, 310, 334, 340, 362, 388, 388, 396, 396, 402, 422, 489, 489, 510, 510, 524, 524, 535, 535, 552, 552, 570, 572, 572, 584, 687, 687, 692, 695, 697, 697, 731, 733, 747, 749], "ζ = 1/4*": [32, 32, 56, 58, 68, 85, 85, 147, 217, 217, 250, 250, 270, 270, 294, 294, 309, 310, 310, 312, 312, 329, 345, 360, 389, 389, 395, 395, 406, 419, 491, 491, 505, 505, 528, 528, 537, 537, 553, 553, 569, 569, 572, 582, 689, 689, 692, 694, 696, 696, 731, 732, 747, 749], "ζ = 1/2": [62, 62, 62, 62, 62, 62, 110, 110, 234, 234, 234, 234, 281, 281, 281, 281, 312, 312, 312, 312, 318, 318, 353, 353, 392, 392, 392, 392, 413, 413, 497, 497, 497, 497, 535, 535, 535, 535, 560, 560, 560, 560, 577, 577, 693, 693, 693, 693, 694, 694, 732, 732, 748, 748]}}, "density_of_states": {"bin_width_cm-1": 40, "percent_of_modes": [1, 2, 4, 4, 2, 6, 10, 7, 6, 8, 3, 5, 4, 5, 9, 4, 3, 9, 7, 0], "percent_imaginary": 0.5}, "mean_frequency_cm-1": null, "zero_point_energy_meV_per_atom": null, "vibrational_entropy_J_per_K_mol_atoms": null, "isochoric_heat_capacity_J_per_K_mol_atoms": null}, "ground_state": {"method": "r²SCAN", "program": "our DFT code", "energy_above_hull_meV_per_atom": 82, "magnetic_order": "none"}, "notes_on_the_results": {"notes": ["There are imaginary modes at 1 of the 4 wavevectors that were calculated. The lowest calculated mode is 85i cm⁻¹ at Γ. It has 51% of its kinetic energy on V and 42% on As, and moves the atoms mostly along c. V moves furthest. So the crystal would distort at 0 K, unless zero-point motion prevents it. Heat can make such a structure stable, which harmonic phonons can't show.", "The sums over the modes don't count as values, since they need every mode to be real. With every imaginary mode, which is 0.5% of all, taken as a real one of the same size, the sums over the zone give a mean frequency of 422 cm⁻¹, a zero-point energy of 78.4 meV per atom, and at 298 K an entropy of 15.7 and a heat capacity of 17.5 J/(K·mol of atoms)."]}, "run_times": {"this_property": ["Our DFT code, r²SCAN single point (18 atoms, 192 k-points): 16 s on 4 vCPUs (Intel Xeon).", "Our DFT code, r²SCAN single point, 47 runs: from 11 s (18 atoms, 192 k-points) to 78 s (36 atoms, 96 k-points) on 16 vCPUs (Intel Xeon), summing to 26 min.", "Our DFT code, r²SCAN DFPT permittivity and Born charges with their ground state (18 atoms, 108 k-points, further k-points of its own for the field's response): 16 s on 16 vCPUs (Intel Xeon).", "phonopy, phonon spectrum and thermal properties from given force constants (18 atoms): 6 s on 4 vCPUs (AMD EPYC).", "phonopy, phonon density of states from given force constants (18 atoms): 4 s on 4 vCPUs (AMD EPYC).", "phonopy, phonon dispersion from given force constants (18 atoms): 2 s on 4 vCPUs (AMD EPYC).", "Together these used 7.1 vCPU-hours."]}}